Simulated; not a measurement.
{"formula": "NiPd4Zn3", "space_group": "P4/mmm", "property": "magnetocrystalline anisotropy and orbital moments", "method": {"name": "r²SCAN with spin–orbit coupling, in the projected form, by second variation, summed by tetrahedra", "program": "dft", "known_error": "On 20 ferromagnetic metals in our tests, given their measured structures and orders, it had the measured easy direction for 16 and the anisotropy constant within a factor of two for 10, but another order can reverse its sign. r²SCAN has no unique form for spins that can tilt. On 60 random magnets with small cells, in the DFT code but with smearing, older PAW data and coarser k-meshes, the spin–orbit part in its multicollinear form, which we trust less, differed from the projected form's by a median of 21%, and had the other sign for 6. In the projected form, second variation came within 10% of self-consistent runs for 56 of the 58 of those that had both."}, "notes": ["The anisotropy is for 0 K, and includes the dipolar energy. We haven't tested the orbital moments against measurements.", "The remaining notes are on the crystal's structure and ground state.", "r²SCAN can give a metal moments that are too large, or that the real one lacks, and can choose the wrong order."], "values": {"anisotropy_constant_MJ_per_m3": -0.22, "anisotropy_energy_meV_per_magnetic_atom": -0.15, "easy_plane_at_right_angles_to": "c", "direction_is_clear_of_the_k_point_error": true, "spin_magnetisation_T": 0.08, "orbital_moments_μB": {"spins along c": {"Ni": 0.084, "Pd": 0.0}, "spins along a": {"Ni": 0.069, "Pd": 0.002}}}, "structure": {"cell": {"a": 4.313, "c": 5.856}, "sites": [["Ni", "1a", 0, 0, 0], ["Pd", "4i", 0, 0.5, 0.248], ["Zn", "1b", 0, 0, 0.5], ["Zn", "1c", 0.5, 0.5, 0], ["Zn", "1d", 0.5, 0.5, 0.5]], "relaxed_in": "r²SCAN", "starting_structure": "a calculated one from the Alexandria database"}, "ground_state": {"method": "r²SCAN", "program": "dft", "energy_above_hull_meV_per_atom": 37, "magnetic_order": "ferromagnetic"}, "notes_on_the_results": {"notes": ["Spin–orbit coupling is added to the collinear state by second variation. In r²SCAN the spin moments within atomic spheres are Ni 0.75 μB.", "The spins lie in the plane at right angles to c. Along c they cost 0.151 meV per magnetic atom more, so K = −0.222 MJ/m³, to within about 0.023 from the k-points and how they are summed.", "In meV per magnetic atom, the energy along a less that along c is made of −0.145 from spin–orbit coupling in second variation with smearing, −0.006 from removing the smearing and +0.000 from the dipolar fields between the atoms (without a sample's shape). Half the change in each element's spin–orbit energy is Ni −0.117, Pd −0.024, Zn −0.003. That splits what two elements cause together equally between them, and would add up to the first part if second order were exact.", "Orbital moments are means over a site's atoms, projected on orthogonalised (Löwdin) atomic orbitals, in second variation, and positive where parallel to the atom's spin.", "The anisotropy field 2|K|/M would be 7.1 T, but no field, magnetic hardness or energy product is given as a value where μ₀M is under 0.2 T.", "The dipolar part is summed over the spin density of the run without spin–orbit coupling. It leaves out each atom's field on itself, taking an atom to be all the points that lie nearest to it.", "In its projected form, r²SCAN sees the spin density only along the direction that is being tested, so a tilt of the spins away from that direction has no exchange field.", "By the DFT code's own check, the state without spin–orbit coupling may be unstable. No lower one was sought, and it could have another anisotropy.", "The finest k-mesh has 3,456 points. The directions' energies are summed on it by tetrahedra, which have no smearing but converge more slowly with the k-mesh. The density, the spin and orbital moments and the elements' shares have a Gaussian smearing of 0.1 eV. The PAW data and the cutoff, of 528 eV, are the defaults of the DFT code."]}, "run_times": {"this_property": ["r²SCAN single point (8 atoms, 432 k-points, spin-polarised): 36 s on 4 vCPUs (Intel Xeon).", "NumPy and SciPy, dipolar sum over the spin density: 6 s on 4 vCPUs (Intel Xeon).", "r²SCAN single point with force-theorem magnetic anisotropy, continued from the converged state (8 atoms, 432 k-points, 3,456-point k-mesh for the non-self-consistent bands, spin-polarised): 4.7 min on 4 vCPUs (Intel Xeon).", "Together these used 22 vCPU-minutes."]}}